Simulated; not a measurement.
{"formula": "Ba2GeTe5", "space_group": "Cm", "property": "band gap under pressure", "method": {"name": "r²SCAN+rVV10, from cells of slightly less and more volume with the shape and atoms relaxed, at 0 K", "program": "dft", "known_error": "In our tests of r²SCAN on nine mostly stiff crystals without moments, the gap's dE/d ln V was on average 1.0 eV from the measured one and its dE/dP 7 meV per GPa, though a soft crystal's error per GPa can be many times that."}, "notes": ["The slopes leave out spin–orbit coupling, which can change them."], "caution": "Some of these results are doubtful; see the notes after them.", "structure": {"cell": {"a": 8.946, "b": 11.41, "c": 7.585, "beta": 128.61}, "sites": [["Ba", "4b", 0, 0.2466, 0], ["Ge", "2a", 0.1248, 0, 0.6368], ["Te", "2a", 0.3028, 0, 0.0665], ["Te", "2a", 0.3904, 0, 0.5703], ["Te", "2a", 0.7367, 0, -0.0049], ["Te", "4b", 0.4813, 0.2909, 0.5161]], "relaxed_in": "r²SCAN+rVV10", "starting_structure": "a calculated one from the Alexandria database"}, "values": {"gap_slope_with_pressure_meV_per_GPa": null, "gap_slope_with_log_volume_eV": null, "least_direct_gap_slope_with_log_volume_eV": null, "hydrostatic_bulk_modulus_GPa": null}, "ground_state": {"method": "r²SCAN+rVV10", "program": "dft", "energy_above_hull_meV_per_atom": 90, "band_gap_eV": 0.31, "band_gap_with_spin_orbit_eV": 0.29, "magnetic_order": "none"}, "notes_on_the_results": {"notes": ["Under pressure the cell's shape doesn't follow smoothly, so the numbers that follow may be far off, and don't count as results. With 1% less and more volume (steps of 0.01 in ln V), and the shape and atoms relaxed, the pressure changes by +0.25 and −0.23 GPa, which is a bulk modulus of 24.1 GPa. Each 1% of volume changes a by 0.52%, b by 0.20% and c by 0.77%, and the angles too. The r²SCAN+rVV10 gap changes by −46 meV when squeezed and by +46 meV when stretched, so dE/d ln V is 4.58 eV and dE/dP is −189.9 meV per GPa. The least direct gap changes by −34 meV when squeezed and by +34 meV when stretched, so its dE/d ln V is 3.44 eV and its dE/dP is −142.6 meV per GPa.", "The remaining notes are on the crystal's structure and ground state.", "The crystal lies 90 meV per atom above another structure of this formula, one built by analogy with a form of Ba₂SnTe₅, in space group Pnma.", "In r²SCAN+rVV10, a gap as narrow as this crystal's is often half the real one, or less."]}, "run_times": {"this_property": ["r²SCAN+rVV10 relaxation in a fixed cell, 9 runs (8 atoms, 5×5×5 k-mesh): from 13 s (1 step) to 42 s (6 steps) on 16 vCPUs (Intel Xeon), summing to 4.3 min.", "r²SCAN+rVV10 single point with band energies, 3 runs (8 atoms, 72 k-points, bands at 51 k-points): 14 to 21 s each on 16 vCPUs (Intel Xeon), summing to 50 s.", "Together these used 82 vCPU-minutes."]}}